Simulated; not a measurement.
{"formula": "CoAl6Si2", "space_group": "P-62m", "property": "relaxed structure and formation energy", "method": {"name": "r²SCAN", "program": "dft", "known_error": "On alloys and other crystals with few anions or none in our tests, it missed measured formation enthalpies by 0.05 eV per atom and volumes by 1.5% on average. Its competing phases and elements may have used one too. Put on one zero, their energies agreed within 0.13 meV per atom in nine of ten, but about one magnetic run in fifty ended in another state."}, "notes": ["A learned potential took the relaxation's first steps, and DFT finished it. No distortion of lower symmetry was looked for, except any that an order of spins or orbitals brings, so the crystal may be unstable against one.", "The hull is built from a list of measured and predicted phases of these elements, in the same method. Most of those were relaxed by a learned potential and then loosely by DFT, which in a few left the potential's cell as it was.", "In our tests the cohesive energies of 22 transition metals missed by 0.4 eV per atom on average, and a compound carries its elements' errors in proportion.", "The states at the Fermi level are averaged over about 0.1 eV.", "A label such as Al1 counts that element's sites, in the structure's order.", "The formation energy is relative to ferromagnetic fcc Co (lower in r²SCAN than its usual form), fcc Al and diamond Si.", "Our list of phases has no other structure of this formula, so none was compared.", "r²SCAN puts the magnetic metals Cr, Fe and Co too low in energy beside many of their compounds, so one that has been made can seem unstable, most of all where that element is among its competing phases. In our tests, the formation energies of CoSb, Co₂P, Zr₂Co, HfCo₂, FeGe, FeSi and Cr₃Si lay about 0.1 to 0.2 eV per atom above measured ones, but those of Pt's alloys with Cr or Fe (CrPt₃, FePt, FePt₃ and Fe₃Pt) lay about as far below."], "structure": {"cell": {"a": 6.548, "c": 3.662}, "sites": [["Co", "1a", 0, 0, 0], ["Al", "3f", 0.3744, 0, 0], ["Al", "3g", 0.755, 0, 0.5], ["Si", "2d", "1/3", "2/3", 0.5]], "relaxed_in": "r²SCAN", "before_relaxation": {"source": "a calculated one from the Alexandria database", "space_group": "P-62m", "cell": {"a": 6.607, "c": 3.674}, "sites": [["Co", "1a", 0, 0, 0], ["Al", "3f", 0.3758, 0, 0], ["Al", "3g", 0.755, 0, 0.5], ["Si", "2d", "1/3", "2/3", 0.5]]}}, "values": {"formation_energy_eV_per_atom": -0.1, "energy_above_hull_meV_per_atom": 73, "cohesive_energy_eV_per_atom": 4.06, "band_gap_eV": 0.0, "states_at_fermi_level_per_eV_per_atom": 0.18, "unenhanced_sommerfeld_coefficient_mJ_per_K2_per_mol_of_atoms": 0.41, "density_g_per_cm3": 3.38, "volume_Å3_per_atom": 15.11, "magnetic_order": "none", "dimensions_of_bonding": 3, "is_polar": false, "nearest_neighbours_Å": {"Co–Al": 2.43, "Al–Si": 2.52}, "neighbours": {"Co": "9 Al (6 at 2.43 and 3 at 2.45 Å) [tricapped trigonal prism]", "Al1": "1 Co at 2.45 Å, 4 Si at 2.76 Å and 6 Al (4 at 2.83 and 2 at 3.09 Å)", "Al2": "2 Co at 2.43 Å, 2 Si at 2.52 Å and 8 Al (2 at 2.78, 4 at 2.83 and 2 at 3.09 Å)", "Si": "9 Al (3 at 2.52 and 6 at 2.76 Å)"}, "shortest_distances_of_other_pairs_Å": {"Co–Co": 3.66, "Si–Si": 3.66}, "lowest_mixture_of_other_formulas": [{"formula": "Co2Al9", "space_group": "P2_1/c", "share_of_atoms": 0.611, "formation_energy_eV_per_atom": -0.283, "structure_is_from": "the Materials Project"}, {"formula": "Si", "share_of_atoms": 0.222}, {"formula": "Al", "share_of_atoms": 0.167}], "energy_above_that_mixture_meV_per_atom": 73}, "notes_on_the_results": {"notes": ["No lower state came from starting with parallel or opposed spins."]}, "run_times": {"relaxation_and_ground_state": ["The learned potential PET-OMat, first guess at the structure, which DFT may not use (9 atoms): 9 s on 4 vCPUs (AMD EPYC).", "r²SCAN single point, 7 runs: from 7 s (9 atoms, 360 k-points, light settings) to 15 s (18 atoms, 135 k-points, spin-polarised, light settings) on 4 vCPUs (AMD EPYC), summing to 74 s.", "r²SCAN single point, 2 runs (18 atoms, 180 k-points, spin-polarised, light settings): 10 to 12 s each on 16 vCPUs (Intel Xeon).", "r²SCAN relaxation (9 atoms, 360 k-points, 5 steps): 16 s on 4 vCPUs (AMD EPYC).", "r²SCAN single point with band energies (9 atoms, 396 k-points, bands at 148 k-points): 12 s on 4 vCPUs (AMD EPYC).", "Together these used 13 vCPU-minutes."]}}